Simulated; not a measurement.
{"material": "AlN with In on 16.7% of the cation sites, as a (0001) film at -2% biaxial strain", "series": ["AlN with 8 X on cation sites, in a cell of 48 formula units, as a film at -2% strain: the element X changes", "AlN with n In on cation sites, in a cell of 48 formula units, as a film at -2% strain: the number n changes", "AlN with 8 In on cation sites, in a cell of 48 formula units, as a film: the strain changes"], "method": "Plane-wave PAW DFT in our DFT code, with static nuclei, in a neutral periodic cell of 48 formula units, Al40In8N48. Structures were searched with the learned potential PET-MAD, which also proposed the steps, and relaxed on r²SCAN+rVV10's forces at the k-point (¼, ¼, ¼). Values in r²SCAN, PBEsol and LDA are each relaxed again in that functional, on its own lattice, and HSE06's are single points on the r²SCAN+rVV10 structures. Energies, gaps and charges are taken on four k-points that include Γ, after a search for lower electronic states, which also tries spin in the main method, and in the others if the gap is narrow. A gap is between the last filled and the first empty level there, a defect's included. The smooth cutoff is centred at 570 eV, or 510 eV in HSE06. The film is a bulk cell with no surfaces, whose plane is held at this strain from the same composition's stress-free wurtzite phase (positive is tensile). Its height is free. The cations are in one fixed quasi-random arrangement. Coordinations are Hoppe's effective ones, with their weighted bond lengths. The layered structure is the wurtzite's own cell, relaxed with each column's mean buckling held at zero, so it needn't be a minimum. Two cells' levels are lined up by the mean electrostatic potential at their N atoms. There is no vibrational, surface or interface energy.", "known_errors": ["The checks against measurements give mean differences, for r²SCAN+rVV10 unless another method is named. Our marks were set beforehand. A value's is in brackets, and changes between compositions or stresses have to be within 50% of their size, with 80% going the right way.", "The lattice constant a, against AlScN and GaScN films: 0.8% off on 13 values (mark 1%); the changes are 31% off; 9 of 9 go the right way. This met our marks.", "The ratio c/a, against AlScN, AlBN, GaScN and ZnMgO films: 0.9% off on 20 values (mark 1.5%); the changes are 33% off; 12 of 12 go the right way. This met our marks.", "The HSE06 gap, against AlScN, AlBN, AlYN and ZnMgO films: 12% off on 13 values (mark 10%); the changes are 39% off; 7 of 8 go the right way. This missed our marks.", "The dopant's share past which rock salt is lower than wurtzite, against where it first appears in films: 33% off on 4 values (mark 25%). This missed our marks. It's 49% against 35 to 40% in AlScN, 37% against 58% in ZnMgO, and 19% against 30% in AlCrN.", "Other dopants weren't checked, nor the effects of vacancies or strain.", "VASP's r²SCAN+rVV10 differs by 1% on 7 energies (of 339 meV per formula unit on average).", "In undoped crystals, on 33 energies (of 350 meV per formula unit on average), the differences from the RPA are 3% for r²SCAN+rVV10, 5% for r²SCAN, 9% for PBEsol, 6% for LDA and 4% for HSE06.", "A doped cell's stress-free phases are searched twice, the second time harder. So a lower form may remain.", "Another quasi-random arrangement of the dopants changed 36 energies between phases by 5% on average, and 27 meV per formula unit at most."], "energy_over_the_wurtzite_phase_meV_per_formula_unit": {"layered hexagonal (held flat)": {"r²SCAN+rVV10": 663.7, "r²SCAN": 655.2, "PBEsol": 628.5, "LDA": 652.5, "HSE06": 654.7, "methods_agree_on_the_sign": "yes"}}, "lowest_of_these": {"r²SCAN+rVV10": "wurtzite", "r²SCAN": "wurtzite", "PBEsol": "wurtzite", "LDA": "wurtzite", "HSE06": "wurtzite"}, "changes": {"from": "AlN with In on 16.7% of the cation sites, as a (0001) film at 0% biaxial strain", "the layered hexagonal (held flat) phase's energy over the wurtzite phase's, in meV per formula unit": {"r²SCAN+rVV10": 154.8, "r²SCAN": 145.4, "PBEsol": 154.5, "LDA": 162.9, "HSE06": 151.0, "methods_agree_on_the_sign": "yes"}, "the wurtzite phase's gap, in eV": {"r²SCAN+rVV10": 0.06, "r²SCAN": 0.07, "PBEsol": 0.05, "LDA": 0.04, "HSE06": 0.08, "methods_agree_on_the_sign": "yes"}, "the wurtzite phase's last filled and first empty levels, in eV": {"HSE06": [0.02, 0.1]}}, "phases": {"wurtzite": {"search": "PET-MAD relaxed 17 starts, of which 17 kept this phase, and r²SCAN+rVV10 refined 1.", "r²SCAN+rVV10": {"a_A": 3.109, "c_A": 5.159, "c_over_a": 1.66, "mean_u": 0.3749, "least_and_most_buckling_of_a_column_A": [0.45, 0.73], "volume_per_cation_site_A3": 21.59, "by_element": {"Al": {"coordination": 4.0, "bond_A": 1.881, "bader_charge_e": 2.5}, "In": {"coordination": 4.0, "bond_A": 2.096, "bader_charge_e": 1.55}, "N": {"coordination": 3.8, "bond_A": 1.899, "bader_charge_e": -2.34}}, "mean_stress_in_the_plane_GPa": -9.5}, "r²SCAN": {"a_A": 3.113, "c_A": 5.166}, "PBEsol": {"a_A": 3.115, "c_A": 5.173}, "LDA": {"a_A": 3.09, "c_A": 5.134}, "gap_eV": {"r²SCAN+rVV10": 3.48, "r²SCAN": 3.49, "PBEsol": 2.89, "LDA": 3.09, "HSE06": 4.28}}, "layered hexagonal (held flat)": {"r²SCAN+rVV10": {"a_A": 3.109, "c_A": 4.918, "c_over_a": 1.582, "mean_u": 0.5, "least_and_most_buckling_of_a_column_A": [0.0, 0.0], "volume_per_cation_site_A3": 20.58, "by_element": {"Al": {"coordination": 3.2, "bond_A": 1.781, "bader_charge_e": 2.51}, "In": {"coordination": 3.3, "bond_A": 1.999, "bader_charge_e": 1.62}, "N": {"coordination": 3.1, "bond_A": 1.798, "bader_charge_e": -2.36}}, "mean_stress_in_the_plane_GPa": -39.8}, "r²SCAN": {"a_A": 3.113, "c_A": 5.079}, "PBEsol": {"a_A": 3.115, "c_A": 4.893}, "LDA": {"a_A": 3.09, "c_A": 4.836}, "gap_eV": {"r²SCAN+rVV10": 3.12, "r²SCAN": 3.07, "PBEsol": 2.51, "LDA": 2.74, "HSE06": 3.85}, "last_filled_and_first_empty_levels'_shifts_from_the_wurtzite_phase_eV": {"HSE06": [0.71, 0.28]}}}, "r²SCAN+rVV10_structure_of_the_wurtzite_phase": {"cell_A": [[9.326, 0.0, 0.0], [0.0, 10.769, 0.0], [0.0, 0.0, 10.319]], "fractional_positions": {"Al": "0.0017 0.0005 0.9983; 0.1642 0.2479 0.9984; 0.9992 0.1632 0.2470; 0.1621 0.4111 0.2460; 0.9956 0.0005 0.4983; 0.1601 0.2501 0.4973; 0.9985 0.1661 0.7482; 0.1591 0.4105 0.7540; 0.0031 0.5018 0.9952; 0.1614 0.7525 0.0014; 0.0021 0.6710 0.2478; 0.1619 0.9216 0.2447; 0.9978 0.5008 0.5047; 0.1568 0.7551 0.4995; 0.9975 0.6672 0.7492; 0.1589 0.9204 0.7538; 0.3300 0.9995 0.9987; 0.4996 0.2495 0.0039; 0.3305 0.1695 0.2447; 0.5027 0.4070 0.2463; 0.5042 0.2467 0.4938; 0.3303 0.1642 0.7523; 0.3291 0.4944 0.0076; 0.4999 0.7505 0.9976; 0.4999 0.9236 0.2517; 0.5068 0.7547 0.5073; 0.5023 0.9202 0.7510; 0.8343 0.2515 0.9939; 0.6692 0.1639 0.2535; 0.6726 0.9987 0.4990; 0.8343 0.2479 0.5042; 0.6684 0.1642 0.7444; 0.8377 0.4172 0.7502; 0.6672 0.5009 0.9972; 0.8394 0.7490 0.9948; 0.8394 0.9180 0.2527; 0.6718 0.4993 0.5076; 0.8363 0.7496 0.5046; 0.6734 0.6709 0.7507; 0.8376 0.9162 0.7450", "In": "0.3305 0.0018 0.5007; 0.5039 0.4074 0.7558; 0.3313 0.6690 0.2480; 0.3317 0.4957 0.4940; 0.3290 0.6729 0.7558; 0.6690 0.0005 0.0019; 0.8383 0.4140 0.2531; 0.6694 0.6712 0.2540", "N": "0.9987 0.0024 0.1834; 0.1617 0.2472 0.1832; 0.9966 0.1648 0.4352; 0.1437 0.4093 0.4280; 0.9989 0.0038 0.6838; 0.1647 0.2469 0.6858; 0.9994 0.1657 0.9337; 0.1653 0.4129 0.9386; 0.0162 0.5108 0.1779; 0.1513 0.7621 0.1815; 0.9977 0.6640 0.4356; 0.1479 0.9132 0.4270; 0.0019 0.5007 0.6900; 0.1464 0.7623 0.6821; 0.0028 0.6653 0.9327; 0.1651 0.9173 0.9385; 0.3316 0.0030 0.1883; 0.5032 0.2416 0.1880; 0.3307 0.1855 0.4276; 0.5220 0.4096 0.4313; 0.3295 0.9974 0.7053; 0.4979 0.2282 0.6760; 0.3333 0.1676 0.9393; 0.4978 0.4164 0.9579; 0.3329 0.4804 0.1916; 0.5019 0.7711 0.1748; 0.3333 0.6872 0.4546; 0.5159 0.9121 0.4337; 0.3168 0.4903 0.6951; 0.5162 0.7592 0.6882; 0.3298 0.6634 0.9628; 0.4852 0.9108 0.9311; 0.6707 0.9993 0.2062; 0.8330 0.2332 0.1777; 0.6714 0.1647 0.4388; 0.8344 0.4148 0.4578; 0.6706 0.9988 0.6873; 0.8337 0.2505 0.6890; 0.6647 0.1832 0.9269; 0.8358 0.4188 0.9373; 0.6538 0.4936 0.1762; 0.8494 0.7596 0.1783; 0.6688 0.6651 0.4578; 0.8351 0.9132 0.4392; 0.6811 0.5076 0.6893; 0.8364 0.7512 0.6879; 0.6682 0.6681 0.9371; 0.8502 0.9098 0.9274"}}, "run_times": ["one phase's search with PET-MAD, and its r²SCAN+rVV10 relaxations in our DFT code (96 atoms): 136 s on 4 vCPUs (AMD EPYC).", "one phase's search with PET-MAD, and its r²SCAN+rVV10 relaxations in our DFT code (96 atoms): 100 s on 8 vCPUs (AMD EPYC).", "one phase's r²SCAN+rVV10 relaxations in our DFT code as a clamped film, with starts and steps from PET-MAD (96 atoms): 187 s on 8 vCPUs (AMD EPYC).", "one route's r²SCAN+rVV10 relaxations and elastic bands in our DFT code, with starts and steps from PET-MAD (96 atoms): 1,008 s on 8 vCPUs (AMD EPYC).", "r²SCAN+rVV10 single points in our DFT code, with a search for lower electronic states and Bader charges (96 atoms): 440 s on 8 vCPUs (Intel Xeon).", "the phases, bands and saddle relaxed again in r²SCAN, in our DFT code, with steps from PET-MAD (96 atoms): 780 s on 8 vCPUs (Intel Xeon).", "r²SCAN single points in our DFT code, with a search for lower electronic states (96 atoms): 64 s on 8 vCPUs (Intel Xeon).", "the phases, bands and saddle relaxed again in PBEsol, in our DFT code, with steps from PET-MAD (96 atoms): 590 s on 8 vCPUs (Intel Xeon).", "PBEsol single points in our DFT code, with a search for lower electronic states (96 atoms): 63 s on 8 vCPUs (Intel Xeon).", "the phases, bands and saddle relaxed again in LDA, in our DFT code, with steps from PET-MAD (96 atoms): 429 s on 8 vCPUs (Intel Xeon).", "LDA single points in our DFT code, with a search for lower electronic states (96 atoms): 38 s on 8 vCPUs (AMD EPYC).", "HSE06 single points in our DFT code, with a search for lower electronic states (96 atoms): 1,225 s on 16 vCPUs (Intel Xeon)."]}